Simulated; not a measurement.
{"material": "HfGa₂ on BeTe(110)", "family": "metallic compounds on III–V and II–VI semiconductors", "design": {"semiconductor": "BeTe", "face": "(110)", "contact": "HfGa2"}, "name": "HfGa₂ on BeTe(110)", "semiconductor": "BeTe", "semiconductor_face": "(110)", "contact": "HfGa2", "contact_structure": "relaxed from COD 1522868", "contact_space_group": "I4_1/amd", "spin": "none, so any magnetic order is left out", "terminating_element": null, "segregated_element": null, "method": "Periodic cells of alternating semiconductor and contact, each with two interfaces and its own orientation of the contact, which takes the strain. The learned potential PET-MAD chose each cell's endings and arrangement. Our DFT code then relaxed all but the semiconductor's middle in r²SCAN (PAW, 480 eV). A barrier joins r²SCAN's Fermi level to the bulk's HSE06 band edges through the electrostatic potential in that middle, with spin–orbit coupling in the valence edge. It and the interface energy are means of the cell's two interfaces. The interface energy is against the bulk semiconductor and the strained contact, whose strain energy is the learned potential's, at the chemical potentials given, which are in the middle of any range that is left free, and against the pure element for any added atoms. That with no reservoir has each cell at the potentials that favour it least, of those that the two crystals allow. A relaxation has settled once its forces are under 0.12 eV/Å and the next step promises under 0.03 eV, or once they are under 0.35 eV/Å and two steps have gained under 0.03 eV.", "check_against_measurements": {"summary": "This method failed its comparison with measurements on such contacts. Against 47 published barriers of cleanly laid contacts on III–V crystals, nearly all pure metals and two on an antimony-covered face, it was 0.30 eV off (root mean square), and 0.19 eV too low on average. The difference between two contacts on one crystal was 0.22 eV off, which is worse than the 0.17 eV of predicting none, though the difference between two semiconductors under one metal did beat that. These compounds, the ordered alloys and interface energies are unchecked. So these values are this method's, and aren't known to be a real contact's.", "properties": {}}, "notes": ["every interface is clean and at 0 K; the search lets the outer 3 to 4 Å of each crystal mix, which for a reactive metal can take up most or all of the contact, as that may be only 11 Å thick", "the search is short and can miss the lowest arrangement, and the barriers have no image lowering or band bending", "the k-mesh is shifted to leave out the zone's centre, so states at a band's very edge aren't sampled; a negative barrier means that the Fermi level lies in the band, and its size is rough", "VASP supplied the band edges' small steps from the k-mesh to the true extrema, and the spin–orbit shift", "the comparison with measurements above has no II–VI crystal; in a separate one, electron barriers on ZnS, ZnTe and CdTe were nearly 0.4 eV too low"], "caution": "Some of these results are doubtful; see the notes after them.", "electron_barrier_eV": 1.78, "hole_barrier_eV": 0.63, "hse06_band_gap_eV": 2.41, "interface_energy_J_per_m2": 0.93, "interface_energy_with_no_reservoir_J_per_m2": 1.62, "values_are": "means over the cells", "cells_without_a_result": 0, "barrier_standard_error_eV": 0.1, "barrier_standard_error_is": "from these cells' scatter", "chemical_potentials_against_the_elements_eV": {"Be": -0.47, "Te": -0.47, "Hf": -0.75, "Ga": -0.38}, "cells": [{"contact_face": "(001)", "contact_strains_percent": [-0.7, -6.4], "area_angstrom2": 90.6, "formula": "Be48Ga60Hf36Te54", "electron_barrier_eV": 1.57, "hole_barrier_eV": 0.83, "interface_energy_J_per_m2": 0.75, "rough_electron_barriers_at_the_semiconductors_upper_and_lower_faces_from_the_field_in_its_middle_eV": [1.81, 1.34], "k_mesh": [4, 2, 1], "largest_force_eV_per_angstrom": 0.098, "relaxation_settled": true, "thickest_mixed_layer_angstrom": 0.0, "contact_atoms": 96, "contact_atoms_over_3.6_angstrom_from_the_semiconductors": 72, "structure_from_the_learned_potential": {"lattice_angstrom": [[8.005, 0.0, 0.0], [0.0, 11.32, 0.0], [-2.014, -3.14, 45.02]], "species": ["Hf", "Hf", "Hf", "Hf", "Hf", "Hf", "Ga", "Ga", "Ga", "Ga", "Ga", "Ga", "Ga", "Ga", "Ga", "Ga", "Ga", "Ga", "Hf", "Hf", "Hf", "Hf", "Hf", "Hf", "Te", "Te", "Be", "Te", "Te", "Te", "Te", "Be", "Be", "Te", "Be", "Te", "Be", "Te", "Te", "Be", "Be", "Be", "Be", "Be", "Be", "Te", "Te", "Te", "Te", "Te", "Te", "Te", "Te", "Be", "Be", "Be", "Be", "Te", "Te", "Te", "Te", "Be", "Be", "Be", "Be", "Te", "Te", "Te", "Te", "Be", "Be", "Be", "Be", "Te", "Te", "Te", "Te", "Be", "Be", "Be", "Be", "Te", "Te", "Te", "Te", "Be", "Be", "Be", "Be", "Te", "Te", "Te", "Te", "Be", "Be", "Be", "Be", "Te", "Te", "Te", "Te", "Be", "Be", "Be", "Be", "Te", "Te", "Te", "Te", "Be", "Be", "Be", "Be", "Be", "Be", "Te", "Be", "Be", "Te", "Te", "Te", "Te", "Te", "Be", "Te", "Te", "Hf", "Hf", "Hf", "Hf", "Hf", "Hf", "Ga", "Ga", "Ga", "Ga", "Ga", "Ga", "Ga", "Ga", "Ga", "Ga", "Hf", "Hf", "Ga", "Ga", "Hf", "Hf", "Hf", "Hf", "Ga", "Ga", "Ga", "Ga", "Ga", "Ga", "Ga", "Ga", "Ga", "Ga", "Ga", "Ga", "Hf", "Hf", "Hf", "Hf", "Hf", "Hf", "Ga", "Ga", "Ga", "Ga", "Ga", "Ga", "Ga", "Ga", "Ga", "Ga", "Ga", "Ga", "Hf", "Hf", "Hf", "Hf", "Hf", "Hf", "Ga", "Ga", "Ga", "Ga", "Ga", "Ga", "Ga", "Ga", "Ga", "Ga", "Ga", "Ga"], "cartesian_positions_angstrom": [[6.008, 5.272, -17.887], [6.011, 9.313, -17.874], [2.007, 5.267, -17.88], [2.003, 9.326, -17.855], [6.011, 1.627, -17.82], [2.006, 1.624, -17.805], [8.012, 7.295, -17.641], [4.006, 7.298, -17.64], [0.017, 3.443, -17.12], [3.997, 3.442, -17.119], [0.041, 11.138, -17.066], [3.973, 11.137, -17.07], [6.01, 7.291, -16.066], [2.007, 7.295, -16.064], [6.01, 11.048, -15.6], [6.011, 3.539, -15.511], [2.009, 3.49, -15.423], [2.01, 11.104, -15.337], [4.001, 5.491, -15.061], [0.014, 5.49, -15.06], [8.008, 9.081, -14.992], [4.012, 9.081, -14.99], [7.863, 1.639, -14.664], [4.156, 1.637, -14.665], [6.013, 7.274, -13.464], [2.01, 7.252, -13.462], [6.009, 0.168, -13.342], [4.039, 3.833, -12.569], [7.977, 3.833, -12.568], [0.112, 10.744, -12.549], [3.9, 10.743, -12.546], [6.008, 2.363, -12.404], [2.005, 2.871, -11.873], [6.009, 1.446, -10.069], [4.02, 11.364, -10.07], [6.005, 7.121, -10.027], [7.996, 11.366, -10.07], [2.003, 7.113, -10.024], [2.007, 1.45, -9.96], [8.001, 5.953, -9.546], [4.006, 5.952, -9.546], [6.006, 8.506, -8.009], [2.003, 8.505, -8.008], [6.005, 2.806, -8.017], [2.003, 2.837, -7.959], [4.004, 9.926, -8.073], [8.008, 9.927, -8.073], [8.001, 4.2, -7.975], [4.01, 4.2, -7.975], [6.004, 7.075, -6.004], [6.004, 1.415, -6.004], [2.001, 7.075, -6.004], [2.001, 1.415, -6.004], [0.0, 0.0, -6.004], [0.0, 5.66, -6.004], [4.002, 0.0, -6.004], [4.002, 5.66, -6.004], [0.0, 9.905, -4.002], [0.0, 4.245, -4.002], [4.002, 9.905, -4.002], [4.002, 4.245, -4.002], [2.001, 2.83, -4.002], [2.001, 8.49, -4.002], [6.004, 2.83, -4.002], [6.004, 8.49, -4.002], [2.001, 1.415, -2.001], [2.001, 7.075, -2.001], [6.004, 1.415, -2.001], [6.004, 7.075, -2.001], [4.002, 5.66, -2.001], [4.002, 0.0, -2.001], [0.0, 5.66, -2.001], [0.0, 0.0, -2.001], [4.002, 4.245, 0.0], [4.002, 9.905, 0.0], [0.0, 4.245, 0.0], [0.0, 9.905, 0.0], [6.004, 8.49, 0.0], [6.004, 2.83, 0.0], [2.001, 8.49, 0.0], [2.001, 2.83, 0.0], [6.004, 7.075, 2.001], [6.004, 1.415, 2.001], [2.001, 7.075, 2.001], [2.001, 1.415, 2.001], [0.0, 0.0, 2.001], [0.0, 5.66, 2.001], [4.002, 0.0, 2.001], [4.002, 5.66, 2.001], [0.0, 9.905, 4.002], [0.0, 4.245, 4.002], [4.002, 9.905, 4.002], [4.002, 4.245, 4.002], [2.001, 2.83, 4.002], [2.001, 8.49, 4.002], [6.004, 2.83, 4.002], [6.004, 8.49, 4.002], [2.001, 1.415, 6.004], [2.001, 7.075, 6.004], [6.004, 1.415, 6.004], [6.004, 7.075, 6.004], [4.002, 5.66, 6.004], [4.002, 0.0, 6.004], [0.0, 5.66, 6.004], [0.0, 0.0, 6.004], [3.99, 9.823, 7.952], [0.008, 9.824, 7.953], [3.991, 4.306, 8.006], [0.008, 4.306, 8.006], [6.0, 2.913, 7.939], [6.001, 8.444, 8.078], [1.998, 8.419, 8.081], [1.998, 2.833, 8.036], [3.924, 11.35, 9.768], [0.069, 11.35, 9.769], [5.999, 1.313, 9.82], [4.026, 5.79, 9.974], [7.974, 5.791, 9.972], [1.996, 1.413, 10.042], [6.0, 7.206, 10.266], [1.998, 7.159, 10.286], [7.972, 4.105, 11.734], [4.021, 4.106, 11.735], [5.991, 2.464, 11.863], [4.004, 10.19, 12.006], [7.983, 10.192, 12.007], [1.994, 8.222, 13.309], [5.997, 8.246, 13.33], [1.991, 3.926, 13.803], [1.991, 0.252, 13.933], [5.994, 4.008, 13.88], [5.992, 0.244, 13.98], [4.005, 6.242, 13.797], [-0.019, 6.24, 13.795], [3.997, 2.129, 14.347], [7.994, 2.129, 14.353], [3.962, 9.682, 14.747], [0.024, 9.682, 14.748], [1.993, 6.175, 15.458], [5.997, 6.205, 15.517], [5.995, 2.309, 16.233], [1.994, 2.29, 16.234], [3.981, 4.306, 16.4], [0.008, 4.306, 16.401], [5.996, 9.723, 16.386], [1.994, 9.748, 16.466], [4.006, 0.353, 16.647], [7.987, 0.353, 16.648], [0.013, 7.796, 16.664], [3.977, 7.795, 16.664], [-0.007, 2.346, 18.513], [-0.016, 9.774, 18.616], [-0.003, 5.979, 18.587], [3.997, 2.346, 18.512], [4.007, 9.773, 18.616], [3.995, 5.979, 18.586], [1.996, 0.409, 18.59], [1.997, 7.836, 18.639], [1.995, 4.205, 18.512], [5.999, 0.406, 18.603], [5.999, 7.83, 18.61], [5.997, 4.21, 18.507], [-0.002, 0.407, 20.543], [-0.014, 7.9, 20.591], [-0.007, 4.137, 20.6], [3.995, 0.407, 20.543], [4.01, 7.9, 20.592], [4.0, 4.137, 20.6], [1.997, 2.276, 20.965], [1.997, 9.811, 20.932], [1.997, 6.024, 20.973], [5.999, 2.272, 20.968], [6.0, 9.82, 20.948], [6.0, 6.02, 20.985], [1.998, 0.373, 22.804], [1.997, 7.928, 22.815], [1.998, 4.149, 22.833], [6.0, 0.372, 22.813], [6.001, 7.927, 22.829], [6.001, 4.15, 22.843], [-0.003, 2.265, 23.195], [0.001, 9.811, 23.15], [0.002, 6.029, 23.213], [3.998, 2.266, 23.193], [3.995, 9.809, 23.148], [3.994, 6.03, 23.212], [6.001, 2.22, 25.178], [5.999, 9.812, 25.194], [6.001, 6.091, 25.188], [1.995, 2.22, 25.177], [1.997, 9.813, 25.198], [1.993, 6.091, 25.195], [-0.004, 4.152, 25.236], [-0.004, 0.329, 25.161], [-0.004, 7.973, 25.169], [3.998, 4.15, 25.226], [3.999, 0.331, 25.157], [4.0, 7.971, 25.171]]}, "structure_relaxed_in_r2scan": {"lattice_angstrom": [[8.005, 0.0, 0.0], [0.0, 11.32, 0.0], [-2.006, -3.102, 44.901]], "species": ["Hf", "Hf", "Hf", "Hf", "Hf", "Hf", "Ga", "Ga", "Ga", "Ga", "Ga", "Ga", "Ga", "Ga", "Ga", "Ga", "Ga", "Ga", "Hf", "Hf", "Hf", "Hf", "Hf", "Hf", "Te", "Te", "Be", "Te", "Te", "Te", "Te", "Be", "Be", "Te", "Be", "Te", "Be", "Te", "Te", "Be", "Be", "Be", "Be", "Be", "Be", "Te", "Te", "Te", "Te", "Te", "Te", "Te", "Te", "Be", "Be", "Be", "Be", "Te", "Te", "Te", "Te", "Be", "Be", "Be", "Be", "Te", "Te", "Te", "Te", "Be", "Be", "Be", "Be", "Te", "Te", "Te", "Te", "Be", "Be", "Be", "Be", "Te", "Te", "Te", "Te", "Be", "Be", "Be", "Be", "Te", "Te", "Te", "Te", "Be", "Be", "Be", "Be", "Te", "Te", "Te", "Te", "Be", "Be", "Be", "Be", "Te", "Te", "Te", "Te", "Be", "Be", "Be", "Be", "Be", "Be", "Te", "Be", "Be", "Te", "Te", "Te", "Te", "Te", "Be", "Te", "Te", "Hf", "Hf", "Hf", "Hf", "Hf", "Hf", "Ga", "Ga", "Ga", "Ga", "Ga", "Ga", "Ga", "Ga", "Ga", "Ga", "Hf", "Hf", "Ga", "Ga", "Hf", "Hf", "Hf", "Hf", "Ga", "Ga", "Ga", "Ga", "Ga", "Ga", "Ga", "Ga", "Ga", "Ga", "Ga", "Ga", "Hf", "Hf", "Hf", "Hf", "Hf", "Hf", "Ga", "Ga", "Ga", "Ga", "Ga", "Ga", "Ga", "Ga", "Ga", "Ga", "Ga", "Ga", "Hf", "Hf", "Hf", "Hf", "Hf", "Hf", "Ga", "Ga", "Ga", "Ga", "Ga", "Ga", "Ga", "Ga", "Ga", "Ga", "Ga", "Ga"], "cartesian_positions_angstrom": [[6.006, 5.279, -17.869], [6.006, 9.291, -17.857], [2.004, 5.27, -17.854], [2.004, 9.306, -17.848], [6.007, 1.651, -17.796], [2.002, 1.643, -17.808], [8.007, 7.29, -17.551], [4.005, 7.291, -17.556], [0.011, 3.457, -17.088], [3.996, 3.454, -17.095], [0.025, 11.141, -17.112], [3.982, 11.143, -17.112], [6.004, 7.282, -16.019], [2.006, 7.288, -16.023], [6.006, 11.035, -15.61], [6.005, 3.566, -15.52], [2.004, 3.474, -15.45], [2.003, 11.118, -15.461], [3.978, 5.471, -15.026], [0.028, 5.473, -15.025], [8.03, 9.103, -14.994], [3.982, 9.106, -14.994], [7.852, 1.65, -14.668], [4.16, 1.65, -14.667], [6.006, 7.301, -13.458], [2.004, 7.275, -13.457], [6.005, 0.161, -13.33], [4.033, 3.846, -12.507], [7.978, 3.845, -12.509], [0.112, 10.762, -12.526], [3.895, 10.761, -12.524], [6.005, 2.363, -12.457], [2.003, 2.771, -11.943], [6.004, 1.466, -10.071], [4.023, 11.388, -10.066], [6.003, 7.109, -10.013], [7.986, 11.389, -10.066], [2.001, 7.104, -10.018], [2.002, 1.45, -9.954], [8.002, 5.914, -9.584], [4.006, 5.913, -9.585], [6.003, 8.501, -8.005], [2.001, 8.504, -8.008], [6.004, 2.805, -8.024], [2.002, 2.833, -7.968], [4.004, 9.922, -8.069], [8.003, 9.922, -8.069], [7.999, 4.2, -7.968], [4.009, 4.2, -7.968], [6.004, 7.075, -6.004], [6.004, 1.415, -6.004], [2.001, 7.075, -6.004], [2.001, 1.415, -6.004], [0.0, 0.0, -6.004], [0.0, 5.66, -6.004], [4.002, 0.0, -6.004], [4.002, 5.66, -6.004], [0.0, 9.905, -4.002], [0.0, 4.245, -4.002], [4.002, 9.905, -4.002], [4.002, 4.245, -4.002], [2.001, 2.83, -4.002], [2.001, 8.49, -4.002], [6.004, 2.83, -4.002], [6.004, 8.49, -4.002], [2.001, 1.415, -2.001], [2.001, 7.075, -2.001], [6.004, 1.415, -2.001], [6.004, 7.075, -2.001], [4.002, 5.66, -2.001], [4.002, 0.0, -2.001], [0.0, 5.66, -2.001], [0.0, 0.0, -2.001], [4.002, 4.245, 0.0], [4.002, 9.905, 0.0], [0.0, 4.245, 0.0], [0.0, 9.905, 0.0], [6.004, 8.49, 0.0], [6.004, 2.83, 0.0], [2.001, 8.49, 0.0], [2.001, 2.83, 0.0], [6.004, 7.075, 2.001], [6.004, 1.415, 2.001], [2.001, 7.075, 2.001], [2.001, 1.415, 2.001], [0.0, 0.0, 2.001], [0.0, 5.66, 2.001], [4.002, 0.0, 2.001], [4.002, 5.66, 2.001], [0.0, 9.905, 4.002], [0.0, 4.245, 4.002], [4.002, 9.905, 4.002], [4.002, 4.245, 4.002], [2.001, 2.83, 4.002], [2.001, 8.49, 4.002], [6.004, 2.83, 4.002], [6.004, 8.49, 4.002], [2.001, 1.415, 6.004], [2.001, 7.075, 6.004], [6.004, 1.415, 6.004], [6.004, 7.075, 6.004], [4.002, 5.66, 6.004], [4.002, 0.0, 6.004], [0.0, 5.66, 6.004], [0.0, 0.0, 6.004], [3.992, 9.826, 7.95], [0.008, 9.828, 7.95], [3.994, 4.293, 8.001], [0.006, 4.292, 8.001], [6.002, 2.893, 7.97], [6.002, 8.45, 8.08], [1.999, 8.421, 8.092], [2.0, 2.827, 8.045], [3.932, 11.331, 9.79], [0.066, 11.332, 9.791], [6.001, 1.294, 9.866], [4.036, 5.789, 9.972], [7.967, 5.787, 9.973], [2.0, 1.389, 10.048], [6.002, 7.198, 10.24], [1.998, 7.133, 10.266], [7.965, 4.087, 11.695], [4.035, 4.092, 11.697], [5.997, 2.52, 11.887], [4.01, 10.136, 12.0], [7.993, 10.136, 11.999], [1.999, 8.201, 13.35], [6.001, 8.201, 13.37], [1.996, 4.108, 13.795], [1.998, 0.268, 13.875], [6.003, 4.224, 13.883], [6.001, 0.256, 13.956], [3.993, 6.282, 14.039], [0.004, 6.283, 14.043], [3.994, 2.19, 14.284], [8.009, 2.189, 14.288], [3.986, 9.722, 14.728], [0.012, 9.722, 14.728], [1.999, 6.21, 15.683], [6.001, 6.255, 15.753], [6.001, 2.333, 16.099], [1.999, 2.312, 16.076], [3.994, 4.313, 16.405], [0.003, 4.313, 16.406], [6.001, 9.765, 16.286], [1.999, 9.808, 16.304], [4.012, 0.42, 16.629], [7.99, 0.419, 16.629], [0.032, 7.887, 16.733], [3.965, 7.887, 16.733], [-0.01, 2.373, 18.502], [-0.004, 9.837, 18.607], [0.003, 6.028, 18.593], [4.009, 2.372, 18.501], [4.002, 9.837, 18.606], [3.995, 6.029, 18.593], [1.999, 0.45, 18.572], [1.999, 7.896, 18.653], [1.999, 4.223, 18.504], [6.001, 0.435, 18.596], [6.001, 7.899, 18.616], [6.002, 4.248, 18.526], [0.004, 0.44, 20.553], [-0.01, 7.947, 20.59], [0.002, 4.188, 20.601], [3.994, 0.439, 20.555], [4.008, 7.949, 20.593], [3.996, 4.188, 20.598], [1.998, 2.315, 20.885], [1.999, 9.842, 20.878], [1.999, 6.075, 20.943], [6.002, 2.316, 20.889], [6.002, 9.853, 20.883], [6.002, 6.067, 20.94], [2.0, 0.41, 22.752], [1.998, 7.967, 22.784], [2.0, 4.191, 22.797], [6.0, 0.41, 22.76], [6.003, 7.968, 22.791], [6.001, 4.191, 22.8], [-0.002, 2.304, 23.11], [-0.002, 9.851, 23.069], [-0.001, 6.075, 23.147], [4.0, 2.304, 23.1], [4.0, 9.848, 23.076], [3.999, 6.077, 23.144], [6.002, 2.24, 25.088], [6.0, 9.85, 25.106], [6.003, 6.142, 25.107], [1.998, 2.234, 25.085], [2.0, 9.856, 25.106], [1.998, 6.141, 25.107], [-0.004, 4.184, 25.148], [-0.007, 0.366, 25.078], [0.001, 8.02, 25.09], [4.003, 4.181, 25.136], [4.005, 0.371, 25.075], [3.998, 8.016, 25.105]]}}, {"contact_face": "(001)", "contact_strains_percent": [5.3, -0.7], "area_angstrom2": 68.0, "formula": "Be37Ga55Hf33Te42", "electron_barrier_eV": 1.87, "hole_barrier_eV": 0.54, "interface_energy_J_per_m2": 0.94, "rough_electron_barriers_at_the_semiconductors_upper_and_lower_faces_from_the_field_in_its_middle_eV": [1.8, 1.94], "k_mesh": [6, 2, 1], "largest_force_eV_per_angstrom": 0.087, "relaxation_settled": true, "thickest_mixed_layer_angstrom": 0.1, "contact_atoms": 88, "contact_atoms_over_3.6_angstrom_from_the_semiconductors": 75, "structure_from_the_learned_potential": {"lattice_angstrom": [[0.0, 5.66, 0.0], [-12.007, 0.0, 0.0], [2.585, 1.231, 51.037]], "species": ["Hf", "Hf", "Hf", "Hf", "Ga", "Ga", "Ga", "Ga", "Ga", "Ga", "Ga", "Hf", "Hf", "Hf", "Hf", "Te", "Hf", "Te", "Te", "Te", "Te", "Te", "Be", "Be", "Be", "Be", "Be", "Be", "Te", "Te", "Te", "Te", "Te", "Te", "Be", "Be", "Be", "Te", "Te", "Te", "Be", "Be", "Be", "Te", "Te", "Te", "Be", "Be", "Be", "Te", "Te", "Te", "Be", "Be", "Be", "Te", "Te", "Te", "Be", "Be", "Be", "Te", "Te", "Te", "Be", "Be", "Be", "Te", "Te", "Te", "Be", "Be", "Be", "Te", "Te", "Te", "Be", "Be", "Be", "Be", "Te", "Te", "Be", "Te", "Be", "Be", "Be", "Be", "Te", "Te", "Te", "Te", "Te", "Be", "Te", "Hf", "Hf", "Hf", "Hf", "Ga", "Ga", "Ga", "Ga", "Ga", "Ga", "Ga", "Ga", "Hf", "Hf", "Hf", "Hf", "Ga", "Ga", "Ga", "Ga", "Ga", "Ga", "Ga", "Ga", "Hf", "Hf", "Hf", "Hf", "Ga", "Ga", "Ga", "Ga", "Ga", "Ga", "Ga", "Ga", "Hf", "Hf", "Hf", "Hf", "Ga", "Ga", "Ga", "Ga", "Ga", "Ga", "Ga", "Ga", "Hf", "Hf", "Hf", "Hf", "Ga", "Ga", "Ga", "Ga", "Ga", "Ga", "Ga", "Ga", "Hf", "Hf", "Hf", "Hf", "Ga", "Ga", "Ga", "Ga", "Ga", "Ga", "Ga", "Ga"], "cartesian_positions_angstrom": [[-5.658, 3.028, -16.535], [-2.849, 0.242, -16.504], [-8.654, 0.176, -16.337], [-11.779, 3.086, -16.226], [-5.655, 0.218, -16.168], [-2.854, 3.093, -16.121], [-8.618, 3.089, -15.937], [-11.819, 0.256, -15.693], [-1.706, 1.656, -14.322], [-7.069, 1.574, -14.31], [-9.939, 1.611, -14.208], [-6.638, 4.425, -14.012], [-1.703, 4.518, -13.987], [-10.123, 4.464, -13.855], [-4.428, 1.638, -13.914], [-4.174, 4.553, -12.438], [-11.901, 1.519, -12.391], [-8.213, 4.276, -11.787], [-0.04, 4.322, -11.719], [-5.974, 1.48, -10.156], [-1.995, 1.435, -10.106], [-10.045, 1.46, -10.009], [-4.057, 5.679, -10.038], [-7.964, 5.777, -9.902], [-0.016, 5.77, -9.672], [-5.979, 2.786, -8.077], [-2.025, 2.808, -8.038], [-9.998, 2.86, -7.99], [-3.998, 4.243, -8.056], [-7.982, 4.252, -7.986], [-0.018, 4.194, -7.909], [-2.001, 1.415, -6.004], [-10.006, 1.415, -6.004], [-6.004, 1.415, -6.004], [0.0, 0.0, -6.004], [-8.005, 0.0, -6.004], [-4.002, 0.0, -6.004], [0.0, 4.245, -4.002], [-8.005, 4.245, -4.002], [-4.002, 4.245, -4.002], [-10.006, 2.83, -4.002], [-6.004, 2.83, -4.002], [-2.001, 2.83, -4.002], [-10.006, 1.415, -2.001], [-6.004, 1.415, -2.001], [-2.001, 1.415, -2.001], [-8.005, 0.0, -2.001], [-4.002, 0.0, -2.001], [0.0, 0.0, -2.001], [-8.005, 4.245, 0.0], [-4.002, 4.245, 0.0], [0.0, 4.245, 0.0], [-6.004, 2.83, 0.0], [-2.001, 2.83, 0.0], [-10.006, 2.83, 0.0], [-6.004, 1.415, 2.001], [-2.001, 1.415, 2.001], [-10.006, 1.415, 2.001], [-4.002, 0.0, 2.001], [0.0, 0.0, 2.001], [-8.005, 0.0, 2.001], [-4.002, 4.245, 4.002], [0.0, 4.245, 4.002], [-8.005, 4.245, 4.002], [-2.001, 2.83, 4.002], [-10.006, 2.83, 4.002], [-6.004, 2.83, 4.002], [-2.001, 1.415, 6.004], [-10.006, 1.415, 6.004], [-6.004, 1.415, 6.004], [0.0, 0.0, 6.004], [-8.005, 0.0, 6.004], [-4.002, 0.0, 6.004], [-7.994, 4.238, 7.998], [-0.01, 4.251, 8.021], [-3.991, 4.258, 8.047], [-10.019, 2.844, 7.972], [-5.978, 2.837, 7.992], [-2.005, 2.824, 8.001], [-7.986, 5.698, 9.964], [-10.015, 1.397, 9.931], [-5.974, 1.417, 9.989], [-0.019, 5.632, 10.07], [-2.006, 1.426, 10.01], [-3.987, 5.639, 10.117], [-10.069, 2.933, 11.775], [-1.998, 2.951, 11.926], [-5.935, 2.875, 11.912], [-7.977, 4.238, 11.949], [-11.989, 4.308, 12.139], [-4.021, 4.3, 12.233], [-9.797, 1.551, 13.764], [-2.025, 1.323, 13.817], [-8.034, 5.584, 13.965], [-6.069, 1.496, 13.984], [-4.052, 5.674, 15.5], [-7.988, 2.847, 15.797], [-10.678, 5.606, 15.93], [-1.608, 2.954, 16.018], [-4.472, 2.97, 16.159], [-7.798, 5.537, 16.309], [-10.757, 2.841, 16.333], [-1.494, 5.706, 16.4], [-6.129, 1.433, 17.751], [-0.154, 1.464, 18.121], [-3.098, 4.321, 18.118], [-9.193, 4.216, 18.123], [-6.11, 4.252, 18.202], [-3.19, 1.47, 18.312], [-9.207, 1.397, 18.348], [-0.113, 4.294, 18.495], [-10.619, 2.849, 20.313], [-7.615, 5.662, 20.156], [-4.669, 2.89, 20.199], [-1.679, 5.728, 20.263], [-7.608, 2.832, 20.175], [-4.695, 5.714, 20.186], [-1.692, 2.876, 20.298], [-10.636, 5.698, 20.35], [-9.067, 1.436, 22.134], [-6.158, 4.286, 22.097], [-3.21, 1.453, 22.127], [-0.17, 4.281, 22.164], [-9.152, 4.271, 22.456], [-6.145, 1.457, 22.47], [-3.161, 4.28, 22.456], [-0.145, 1.45, 22.489], [-7.646, 2.87, 24.285], [-4.658, 5.69, 24.285], [-1.662, 2.859, 24.29], [-10.645, 5.697, 24.281], [-10.645, 2.863, 24.615], [-7.645, 5.69, 24.612], [-4.655, 2.867, 24.616], [-1.663, 5.692, 24.616], [-0.153, 1.457, 26.479], [-9.157, 4.285, 26.481], [-6.158, 1.453, 26.484], [-3.16, 4.285, 26.491], [-0.13, 4.288, 26.514], [-9.137, 1.455, 26.513], [-6.147, 4.288, 26.516], [-3.142, 1.458, 26.528], [-10.633, 2.858, 28.386], [-7.656, 5.688, 28.388], [-4.675, 2.862, 28.385], [-1.637, 5.688, 28.38], [-1.642, 2.858, 28.706], [-10.634, 5.68, 28.711], [-7.656, 2.863, 28.718], [-4.669, 5.703, 28.711], [-0.131, 4.29, 30.532], [-9.143, 1.437, 30.554], [-6.165, 4.288, 30.558], [-3.151, 1.443, 30.512], [-0.062, 1.469, 30.834], [-9.115, 4.265, 30.905], [-6.219, 1.455, 30.887], [-3.198, 4.265, 30.811], [-1.629, 2.883, 32.601], [-10.583, 5.758, 32.777], [-7.661, 2.878, 32.896], [-4.69, 5.654, 32.7], [-10.651, 2.941, 32.84], [-7.682, 5.705, 32.868], [-4.654, 2.811, 32.755], [-1.664, 5.718, 32.627]]}, "structure_relaxed_in_r2scan": {"lattice_angstrom": [[0.0, 5.66, 0.0], [-12.007, 0.0, 0.0], [2.579, 1.223, 51.03]], "species": ["Hf", "Hf", "Hf", "Hf", "Ga", "Ga", "Ga", "Ga", "Ga", "Ga", "Ga", "Hf", "Hf", "Hf", "Hf", "Te", "Hf", "Te", "Te", "Te", "Te", "Te", "Be", "Be", "Be", "Be", "Be", "Be", "Te", "Te", "Te", "Te", "Te", "Te", "Be", "Be", "Be", "Te", "Te", "Te", "Be", "Be", "Be", "Te", "Te", "Te", "Be", "Be", "Be", "Te", "Te", "Te", "Be", "Be", "Be", "Te", "Te", "Te", "Be", "Be", "Be", "Te", "Te", "Te", "Be", "Be", "Be", "Te", "Te", "Te", "Be", "Be", "Be", "Te", "Te", "Te", "Be", "Be", "Be", "Be", "Te", "Te", "Be", "Te", "Be", "Be", "Be", "Be", "Te", "Te", "Te", "Te", "Te", "Be", "Te", "Hf", "Hf", "Hf", "Hf", "Ga", "Ga", "Ga", "Ga", "Ga", "Ga", "Ga", "Ga", "Hf", "Hf", "Hf", "Hf", "Ga", "Ga", "Ga", "Ga", "Ga", "Ga", "Ga", "Ga", "Hf", "Hf", "Hf", "Hf", "Ga", "Ga", "Ga", "Ga", "Ga", "Ga", "Ga", "Ga", "Hf", "Hf", "Hf", "Hf", "Ga", "Ga", "Ga", "Ga", "Ga", "Ga", "Ga", "Ga", "Hf", "Hf", "Hf", "Hf", "Ga", "Ga", "Ga", "Ga", "Ga", "Ga", "Ga", "Ga", "Hf", "Hf", "Hf", "Hf", "Ga", "Ga", "Ga", "Ga", "Ga", "Ga", "Ga", "Ga"], "cartesian_positions_angstrom": [[-5.697, 3.034, -16.601], [-2.766, 0.238, -16.567], [-8.697, 0.222, -16.427], [-11.743, 3.09, -16.337], [-5.651, 0.198, -16.26], [-2.86, 3.112, -16.172], [-8.598, 3.139, -15.905], [-11.782, 0.206, -15.717], [-1.575, 1.712, -14.423], [-7.082, 1.561, -14.364], [-9.974, 1.648, -14.253], [-6.57, 4.424, -14.052], [-1.752, 4.547, -14.045], [-10.082, 4.504, -13.844], [-4.333, 1.587, -14.08], [-4.169, 4.583, -12.425], [-11.881, 1.526, -12.344], [-8.172, 4.267, -11.807], [-0.072, 4.32, -11.75], [-5.993, 1.489, -10.105], [-2.007, 1.436, -10.084], [-10.044, 1.453, -9.991], [-4.079, 5.692, -10.016], [-7.965, 5.766, -9.907], [-0.03, 5.759, -9.692], [-5.994, 2.784, -8.051], [-2.028, 2.815, -8.021], [-10.007, 2.866, -7.979], [-4.008, 4.238, -8.048], [-7.994, 4.248, -7.988], [-0.023, 4.202, -7.917], [-2.001, 1.415, -6.004], [-10.006, 1.415, -6.004], [-6.004, 1.415, -6.004], [0.0, 0.0, -6.004], [-8.005, 0.0, -6.004], [-4.002, 0.0, -6.004], [0.0, 4.245, -4.002], [-8.005, 4.245, -4.002], [-4.002, 4.245, -4.002], [-10.006, 2.83, -4.002], [-6.004, 2.83, -4.002], [-2.001, 2.83, -4.002], [-10.006, 1.415, -2.001], [-6.004, 1.415, -2.001], [-2.001, 1.415, -2.001], [-8.005, 0.0, -2.001], [-4.002, 0.0, -2.001], [0.0, 0.0, -2.001], [-8.005, 4.245, 0.0], [-4.002, 4.245, 0.0], [0.0, 4.245, 0.0], [-6.004, 2.83, 0.0], [-2.001, 2.83, 0.0], [-10.006, 2.83, 0.0], [-6.004, 1.415, 2.001], [-2.001, 1.415, 2.001], [-10.006, 1.415, 2.001], [-4.002, 0.0, 2.001], [0.0, 0.0, 2.001], [-8.005, 0.0, 2.001], [-4.002, 4.245, 4.002], [0.0, 4.245, 4.002], [-8.005, 4.245, 4.002], [-2.001, 2.83, 4.002], [-10.006, 2.83, 4.002], [-6.004, 2.83, 4.002], [-2.001, 1.415, 6.004], [-10.006, 1.415, 6.004], [-6.004, 1.415, 6.004], [0.0, 0.0, 6.004], [-8.005, 0.0, 6.004], [-4.002, 0.0, 6.004], [-8.006, 4.246, 8.005], [-0.018, 4.252, 8.018], [-4.004, 4.262, 8.045], [-10.024, 2.845, 7.98], [-5.992, 2.842, 7.993], [-2.015, 2.829, 8.005], [-8.004, 5.704, 9.976], [-10.032, 1.404, 9.95], [-5.996, 1.424, 9.991], [-0.036, 5.642, 10.062], [-2.026, 1.432, 10.023], [-4.01, 5.653, 10.106], [-10.077, 2.948, 11.793], [-2.039, 2.962, 11.937], [-5.974, 2.891, 11.912], [-8.007, 4.248, 11.954], [-12.016, 4.3, 12.113], [-4.051, 4.312, 12.22], [-9.826, 1.578, 13.814], [-2.005, 1.298, 13.833], [-8.079, 5.583, 13.991], [-6.121, 1.524, 13.987], [-4.104, 5.718, 15.504], [-7.961, 2.838, 15.871], [-10.61, 5.622, 15.999], [-1.591, 2.947, 16.047], [-4.462, 2.986, 16.201], [-7.746, 5.526, 16.324], [-10.756, 2.883, 16.358], [-1.492, 5.683, 16.399], [-6.11, 1.428, 17.792], [-0.125, 1.465, 18.112], [-3.122, 4.309, 18.155], [-9.15, 4.211, 18.16], [-6.095, 4.259, 18.249], [-3.146, 1.461, 18.366], [-9.176, 1.391, 18.385], [-0.129, 4.3, 18.521], [-10.628, 2.817, 20.306], [-7.595, 5.664, 20.187], [-4.684, 2.85, 20.226], [-1.654, 5.74, 20.294], [-7.604, 2.821, 20.21], [-4.651, 5.688, 20.221], [-1.702, 2.892, 20.308], [-10.594, 5.67, 20.34], [-9.079, 1.432, 22.155], [-6.156, 4.271, 22.116], [-3.183, 1.451, 22.156], [-0.142, 4.271, 22.153], [-9.141, 4.264, 22.454], [-6.139, 1.444, 22.448], [-3.147, 4.279, 22.451], [-0.131, 1.444, 22.49], [-7.632, 2.858, 24.288], [-4.654, 5.693, 24.288], [-1.646, 2.864, 24.3], [-10.641, 5.69, 24.284], [-10.632, 2.862, 24.612], [-7.642, 5.682, 24.593], [-4.647, 2.868, 24.597], [-1.656, 5.692, 24.607], [-0.132, 1.446, 26.464], [-9.145, 4.285, 26.465], [-6.139, 1.435, 26.456], [-3.163, 4.29, 26.468], [-0.139, 4.275, 26.485], [-9.14, 1.443, 26.486], [-6.153, 4.277, 26.48], [-3.136, 1.465, 26.49], [-10.632, 2.866, 28.344], [-7.644, 5.696, 28.355], [-4.666, 2.862, 28.343], [-1.638, 5.692, 28.336], [-1.636, 2.86, 28.676], [-10.629, 5.698, 28.659], [-7.657, 2.864, 28.667], [-4.659, 5.697, 28.668], [-0.123, 4.295, 30.47], [-9.139, 1.451, 30.539], [-6.16, 4.28, 30.511], [-3.157, 1.431, 30.471], [-0.078, 1.474, 30.782], [-9.12, 4.282, 30.81], [-6.201, 1.451, 30.82], [-3.184, 4.254, 30.773], [-1.622, 2.874, 32.59], [-10.586, 5.742, 32.693], [-7.652, 2.896, 32.777], [-4.729, 5.62, 32.649], [-10.635, 2.954, 32.75], [-7.682, 5.706, 32.774], [-4.633, 2.771, 32.687], [-1.652, 5.709, 32.596]]}}, {"contact_face": "(001)", "contact_strains_percent": [-0.7, -6.4], "area_angstrom2": 90.6, "formula": "Be46Ga83Hf47Te53", "electron_barrier_eV": 1.89, "hole_barrier_eV": 0.52, "interface_energy_J_per_m2": 1.11, "rough_electron_barriers_at_the_semiconductors_upper_and_lower_faces_from_the_field_in_its_middle_eV": [1.99, 1.78], "k_mesh": [6, 2, 1], "largest_force_eV_per_angstrom": 0.072, "relaxation_settled": true, "thickest_mixed_layer_angstrom": 0.8, "contact_atoms": 130, "contact_atoms_over_3.6_angstrom_from_the_semiconductors": 104, "structure_from_the_learned_potential": {"lattice_angstrom": [[0.0, 5.66, 0.0], [-16.009, 0.0, 0.0], [-5.134, -2.375, 50.329]], "species": ["Ga", "Ga", "Hf", "Ga", "Hf", "Ga", "Hf", "Hf", "Hf", "Ga", "Hf", "Ga", "Ga", "Ga", "Ga", "Ga", "Hf", "Ga", "Hf", "Te", "Hf", "Hf", "Hf", "Te", "Te", "Te", "Te", "Te", "Te", "Te", "Te", "Be", "Be", "Be", "Be", "Be", "Be", "Be", "Be", "Te", "Te", "Te", "Te", "Te", "Te", "Te", "Te", "Be", "Be", "Be", "Be", "Te", "Te", "Te", "Te", "Be", "Be", "Be", "Be", "Te", "Te", "Te", "Te", "Be", "Be", "Be", "Be", "Te", "Te", "Te", "Te", "Be", "Be", "Be", "Be", "Te", "Te", "Te", "Te", "Be", "Be", "Be", "Be", "Te", "Te", "Te", "Te", "Be", "Be", "Be", "Be", "Te", "Te", "Te", "Te", "Be", "Be", "Be", "Be", "Te", "Te", "Te", "Te", "Be", "Be", "Be", "Be", "Be", "Be", "Be", "Be", "Te", "Te", "Te", "Te", "Te", "Te", "Te", "Te", "Be", "Be", "Hf", "Hf", "Hf", "Hf", "Hf", "Hf", "Ga", "Ga", "Ga", "Ga", "Ga", "Ga", "Ga", "Ga", "Ga", "Ga", "Ga", "Ga", "Hf", "Hf", "Hf", "Hf", "Hf", "Hf", "Ga", "Ga", "Ga", "Ga", "Ga", "Ga", "Ga", "Ga", "Ga", "Ga", "Ga", "Ga", "Hf", "Hf", "Hf", "Hf", "Hf", "Hf", "Ga", "Ga", "Ga", "Ga", "Ga", "Ga", "Ga", "Ga", "Ga", "Ga", "Ga", "Ga", "Hf", "Hf", "Hf", "Hf", "Hf", "Hf", "Ga", "Ga", "Ga", "Ga", "Ga", "Ga", "Ga", "Ga", "Ga", "Ga", "Ga", "Ga", "Hf", "Hf", "Hf", "Hf", "Hf", "Hf", "Ga", "Ga", "Ga", "Ga", "Ga", "Ga", "Ga", "Ga", "Ga", "Ga", "Ga", "Ga", "Hf", "Hf", "Hf", "Hf", "Hf", "Hf", "Ga", "Ga", "Ga", "Ga", "Ga", "Ga", "Ga", "Ga", "Ga", "Ga", "Ga", "Ga"], "cartesian_positions_angstrom": [[-2.869, 4.071, -16.406], [-0.236, 0.963, -16.201], [-13.604, 1.146, -16.426], [-5.552, 1.441, -16.111], [-10.707, 4.061, -16.254], [-10.876, 1.197, -16.165], [-8.192, 1.251, -16.192], [-5.539, 4.238, -16.139], [-0.184, 3.8, -16.268], [-13.514, 3.994, -16.01], [-2.906, 1.256, -16.041], [-8.093, 3.886, -15.3], [-12.174, 2.59, -14.443], [-15.007, 5.305, -14.103], [-9.628, 5.617, -14.026], [-6.926, 0.202, -13.887], [-12.311, 5.556, -13.918], [-4.474, 0.341, -13.802], [-1.979, 4.635, -13.888], [-1.268, 1.868, -13.622], [-5.887, 2.827, -13.393], [-9.866, 2.603, -13.181], [-14.405, 2.562, -13.046], [-7.908, 4.196, -11.891], [-3.902, 4.155, -11.839], [-0.107, 4.404, -11.706], [-12.048, 3.962, -11.67], [-9.954, 1.384, -10.212], [-5.982, 1.446, -10.178], [-14.041, 1.432, -10.122], [-2.034, 1.496, -9.993], [-12.009, 5.712, -9.936], [-7.941, 5.711, -9.903], [-3.983, 5.732, -9.884], [-0.062, 5.805, -9.77], [-9.996, 2.794, -8.088], [-5.994, 2.79, -8.069], [-14.002, 2.834, -8.046], [-2.027, 2.823, -7.992], [-7.994, 4.218, -8.004], [-11.989, 4.246, -7.985], [-4.025, 4.239, -7.968], [-0.001, 4.226, -7.942], [-14.008, 1.415, -6.004], [-10.006, 1.415, -6.004], [-6.004, 1.415, -6.004], [-2.001, 1.415, -6.004], [-12.007, 0.0, -6.004], [-8.005, 0.0, -6.004], [-4.002, 0.0, -6.004], [0.0, 0.0, -6.004], [-12.007, 4.245, -4.002], [-8.005, 4.245, -4.002], [-4.002, 4.245, -4.002], [0.0, 4.245, -4.002], [-10.006, 2.83, -4.002], [-6.004, 2.83, -4.002], [-2.001, 2.83, -4.002], [-14.008, 2.83, -4.002], [-10.006, 1.415, -2.001], [-6.004, 1.415, -2.001], [-2.001, 1.415, -2.001], [-14.008, 1.415, -2.001], [-8.005, 0.0, -2.001], [-4.002, 0.0, -2.001], [0.0, 0.0, -2.001], [-12.007, 0.0, -2.001], [-8.005, 4.245, 0.0], [-4.002, 4.245, 0.0], [0.0, 4.245, 0.0], [-12.007, 4.245, 0.0], [-6.004, 2.83, 0.0], [-2.001, 2.83, 0.0], [-14.008, 2.83, 0.0], [-10.006, 2.83, 0.0], [-6.004, 1.415, 2.001], [-2.001, 1.415, 2.001], [-14.008, 1.415, 2.001], [-10.006, 1.415, 2.001], [-4.002, 0.0, 2.001], [0.0, 0.0, 2.001], [-12.007, 0.0, 2.001], [-8.005, 0.0, 2.001], [-4.002, 4.245, 4.002], [0.0, 4.245, 4.002], [-12.007, 4.245, 4.002], [-8.005, 4.245, 4.002], [-2.001, 2.83, 4.002], [-14.008, 2.83, 4.002], [-10.006, 2.83, 4.002], [-6.004, 2.83, 4.002], [-2.001, 1.415, 6.004], [-14.008, 1.415, 6.004], [-10.006, 1.415, 6.004], [-6.004, 1.415, 6.004], [0.0, 0.0, 6.004], [-12.007, 0.0, 6.004], [-8.005, 0.0, 6.004], [-4.002, 0.0, 6.004], [-7.984, 4.22, 7.96], [-12.014, 4.25, 7.972], [-0.03, 4.226, 7.976], [-4.005, 4.246, 8.029], [-10.001, 2.854, 7.99], [-14.029, 2.852, 7.996], [-5.974, 2.781, 8.072], [-2.038, 2.777, 8.078], [-7.913, 5.748, 9.815], [-0.108, 5.748, 9.847], [-12.016, 5.754, 9.867], [-4.016, 5.745, 9.969], [-9.979, 1.418, 10.003], [-14.048, 1.426, 10.017], [-6.006, 1.473, 10.154], [-2.024, 1.472, 10.165], [-11.987, 4.17, 11.762], [-15.885, 4.429, 11.896], [-8.126, 4.422, 11.842], [-4.072, 4.196, 12.093], [-9.916, 2.82, 12.054], [-14.074, 2.831, 12.086], [-6.517, 3.141, 13.878], [-1.428, 3.128, 13.986], [-9.31, 0.273, 14.069], [-14.605, 0.241, 14.111], [-3.94, 0.313, 14.252], [-12.003, 2.938, 14.238], [-14.669, 3.001, 14.495], [-9.305, 2.986, 14.484], [-6.596, 0.382, 14.509], [-1.294, 0.313, 14.526], [-11.946, 0.21, 14.611], [-4.005, 3.063, 14.784], [-7.958, 4.477, 16.108], [0.024, 1.681, 16.288], [-2.644, 4.525, 16.416], [-13.301, 4.449, 16.342], [-10.638, 1.633, 16.457], [-5.312, 1.678, 16.521], [0.036, 4.495, 16.714], [-7.975, 1.669, 16.762], [-10.6, 4.461, 16.75], [-5.356, 4.519, 16.79], [-2.606, 1.681, 16.853], [-13.339, 1.631, 16.823], [-1.3, 0.233, 18.778], [-14.634, 3.108, 18.746], [-6.677, 0.238, 18.776], [-3.951, 3.13, 18.767], [-11.984, 0.206, 18.758], [-9.284, 3.085, 18.747], [-14.668, 0.243, 18.772], [-11.959, 3.061, 18.764], [-3.996, 0.272, 18.789], [-1.273, 3.089, 18.776], [-9.314, 0.245, 18.758], [-6.641, 3.074, 18.77], [0.033, 4.49, 20.758], [-13.318, 1.663, 20.732], [-5.315, 4.494, 20.747], [-2.637, 1.678, 20.742], [-10.637, 4.485, 20.737], [-7.982, 1.67, 20.749], [0.028, 1.664, 21.171], [-13.309, 4.496, 21.153], [-5.311, 1.665, 21.147], [-2.64, 4.505, 21.156], [-10.65, 1.661, 21.139], [-7.978, 4.5, 21.185], [-14.647, 0.249, 23.0], [-11.982, 3.082, 22.983], [-3.977, 0.247, 22.99], [-1.308, 3.082, 23.001], [-9.317, 0.251, 22.993], [-6.646, 3.079, 22.999], [-1.309, 0.249, 23.405], [-14.647, 3.08, 23.406], [-6.644, 0.253, 23.406], [-3.977, 3.072, 23.401], [-11.982, 0.256, 23.401], [-9.319, 3.075, 23.406], [-2.636, 4.485, 25.373], [0.03, 1.663, 25.383], [-7.982, 4.496, 25.369], [-5.306, 1.654, 25.372], [-13.313, 4.501, 25.381], [-10.653, 1.675, 25.38], [-2.629, 1.659, 25.387], [0.035, 4.497, 25.391], [-7.977, 1.67, 25.392], [-5.303, 4.487, 25.382], [-13.314, 1.673, 25.394], [-10.647, 4.508, 25.389], [-1.298, 5.893, 27.358], [-14.652, 3.088, 27.363], [-6.646, 5.892, 27.344], [-3.965, 3.054, 27.341], [-11.987, 5.927, 27.361], [-9.321, 3.092, 27.356], [-3.968, 0.226, 27.748], [-1.3, 3.069, 27.801], [-9.323, 0.264, 27.767], [-6.645, 3.062, 27.739], [-14.649, 0.253, 27.814], [-11.989, 3.101, 27.796], [-2.644, 1.627, 29.585], [0.037, 4.481, 29.646], [-7.994, 1.661, 29.568], [-5.304, 4.461, 29.543], [-13.309, 1.7, 29.604], [-10.65, 4.526, 29.585], [-2.648, 4.456, 30.048], [0.037, 1.654, 30.06], [-7.986, 4.487, 30.011], [-5.333, 1.62, 29.998], [-13.289, 4.536, 30.081], [-10.651, 1.701, 30.081], [-4.026, 0.186, 31.968], [-1.29, 3.038, 32.027], [-9.339, 0.254, 32.082], [-6.682, 3.048, 32.047], [-14.606, 0.285, 32.07], [-11.984, 3.128, 32.115], [-1.302, 0.263, 32.048], [-14.602, 3.098, 32.052], [-6.712, 0.186, 32.021], [-4.008, 2.951, 31.994], [-11.993, 0.358, 32.138], [-9.311, 3.146, 32.081]]}, "structure_relaxed_in_r2scan": {"lattice_angstrom": [[0.0, 5.66, 0.0], [-16.009, 0.0, 0.0], [-5.097, -2.372, 50.307]], "species": ["Ga", "Ga", "Hf", "Ga", "Hf", "Ga", "Hf", "Hf", "Hf", "Ga", "Hf", "Ga", "Ga", "Ga", "Ga", "Ga", "Hf", "Ga", "Hf", "Te", "Hf", "Hf", "Hf", "Te", "Te", "Te", "Te", "Te", "Te", "Te", "Te", "Be", "Be", "Be", "Be", "Be", "Be", "Be", "Be", "Te", "Te", "Te", "Te", "Te", "Te", "Te", "Te", "Be", "Be", "Be", "Be", "Te", "Te", "Te", "Te", "Be", "Be", "Be", "Be", "Te", "Te", "Te", "Te", "Be", "Be", "Be", "Be", "Te", "Te", "Te", "Te", "Be", "Be", "Be", "Be", "Te", "Te", "Te", "Te", "Be", "Be", "Be", "Be", "Te", "Te", "Te", "Te", "Be", "Be", "Be", "Be", "Te", "Te", "Te", "Te", "Be", "Be", "Be", "Be", "Te", "Te", "Te", "Te", "Be", "Be", "Be", "Be", "Be", "Be", "Be", "Be", "Te", "Te", "Te", "Te", "Te", "Te", "Te", "Te", "Be", "Be", "Hf", "Hf", "Hf", "Hf", "Hf", "Hf", "Ga", "Ga", "Ga", "Ga", "Ga", "Ga", "Ga", "Ga", "Ga", "Ga", "Ga", "Ga", "Hf", "Hf", "Hf", "Hf", "Hf", "Hf", "Ga", "Ga", "Ga", "Ga", "Ga", "Ga", "Ga", "Ga", "Ga", "Ga", "Ga", "Ga", "Hf", "Hf", "Hf", "Hf", "Hf", "Hf", "Ga", "Ga", "Ga", "Ga", "Ga", "Ga", "Ga", "Ga", "Ga", "Ga", "Ga", "Ga", "Hf", "Hf", "Hf", "Hf", "Hf", "Hf", "Ga", "Ga", "Ga", "Ga", "Ga", "Ga", "Ga", "Ga", "Ga", "Ga", "Ga", "Ga", "Hf", "Hf", "Hf", "Hf", "Hf", "Hf", "Ga", "Ga", "Ga", "Ga", "Ga", "Ga", "Ga", "Ga", "Ga", "Ga", "Ga", "Ga", "Hf", "Hf", "Hf", "Hf", "Hf", "Hf", "Ga", "Ga", "Ga", "Ga", "Ga", "Ga", "Ga", "Ga", "Ga", "Ga", "Ga", "Ga"], "cartesian_positions_angstrom": [[-2.914, 4.056, -16.36], [-0.25, 0.932, -16.138], [-13.629, 1.122, -16.453], [-5.586, 1.444, -16.087], [-10.791, 4.054, -16.254], [-10.902, 1.184, -16.146], [-8.241, 1.255, -16.156], [-5.557, 4.24, -16.15], [-0.219, 3.769, -16.288], [-13.563, 3.956, -16.047], [-2.936, 1.246, -16.064], [-8.14, 3.926, -15.382], [-12.24, 2.542, -14.454], [-14.989, 5.254, -14.14], [-9.639, 5.596, -14.017], [-6.922, 0.169, -13.945], [-12.319, 5.498, -13.953], [-4.478, 0.34, -13.826], [-1.968, 4.745, -13.933], [-1.223, 2.012, -13.676], [-5.936, 2.826, -13.461], [-9.914, 2.614, -13.152], [-14.36, 2.476, -12.901], [-7.918, 4.239, -11.92], [-3.901, 4.154, -11.89], [-0.081, 4.464, -11.737], [-12.064, 3.984, -11.64], [-9.953, 1.386, -10.19], [-5.972, 1.435, -10.147], [-14.017, 1.421, -10.043], [-2.031, 1.491, -10.002], [-11.988, 5.694, -9.903], [-7.936, 5.729, -9.888], [-3.976, 5.712, -9.903], [-0.043, 5.827, -9.756], [-9.984, 2.799, -8.075], [-5.987, 2.786, -8.059], [-13.991, 2.853, -8.016], [-2.027, 2.824, -7.994], [-7.989, 4.217, -8.006], [-11.975, 4.243, -7.959], [-4.019, 4.237, -7.976], [-0.002, 4.226, -7.953], [-14.008, 1.415, -6.004], [-10.006, 1.415, -6.004], [-6.004, 1.415, -6.004], [-2.001, 1.415, -6.004], [-12.007, 0.0, -6.004], [-8.005, 0.0, -6.004], [-4.002, 0.0, -6.004], [0.0, 0.0, -6.004], [-12.007, 4.245, -4.002], [-8.005, 4.245, -4.002], [-4.002, 4.245, -4.002], [0.0, 4.245, -4.002], [-10.006, 2.83, -4.002], [-6.004, 2.83, -4.002], [-2.001, 2.83, -4.002], [-14.008, 2.83, -4.002], [-10.006, 1.415, -2.001], [-6.004, 1.415, -2.001], [-2.001, 1.415, -2.001], [-14.008, 1.415, -2.001], [-8.005, 0.0, -2.001], [-4.002, 0.0, -2.001], [0.0, 0.0, -2.001], [-12.007, 0.0, -2.001], [-8.005, 4.245, 0.0], [-4.002, 4.245, 0.0], [0.0, 4.245, 0.0], [-12.007, 4.245, 0.0], [-6.004, 2.83, 0.0], [-2.001, 2.83, 0.0], [-14.008, 2.83, 0.0], [-10.006, 2.83, 0.0], [-6.004, 1.415, 2.001], [-2.001, 1.415, 2.001], [-14.008, 1.415, 2.001], [-10.006, 1.415, 2.001], [-4.002, 0.0, 2.001], [0.0, 0.0, 2.001], [-12.007, 0.0, 2.001], [-8.005, 0.0, 2.001], [-4.002, 4.245, 4.002], [0.0, 4.245, 4.002], [-12.007, 4.245, 4.002], [-8.005, 4.245, 4.002], [-2.001, 2.83, 4.002], [-14.008, 2.83, 4.002], [-10.006, 2.83, 4.002], [-6.004, 2.83, 4.002], [-2.001, 1.415, 6.004], [-14.008, 1.415, 6.004], [-10.006, 1.415, 6.004], [-6.004, 1.415, 6.004], [0.0, 0.0, 6.004], [-12.007, 0.0, 6.004], [-8.005, 0.0, 6.004], [-4.002, 0.0, 6.004], [-7.97, 4.218, 7.964], [-11.994, 4.24, 7.967], [-0.01, 4.218, 7.976], [-3.989, 4.243, 8.027], [-9.983, 2.847, 8.003], [-14.009, 2.844, 8.001], [-5.96, 2.79, 8.059], [-2.019, 2.784, 8.065], [-7.895, 5.739, 9.826], [-0.06, 5.731, 9.856], [-11.982, 5.727, 9.873], [-3.986, 5.733, 9.978], [-9.946, 1.394, 10.021], [-14.007, 1.398, 10.013], [-5.977, 1.467, 10.122], [-1.984, 1.451, 10.124], [-11.942, 4.098, 11.747], [-15.795, 4.41, 11.907], [-8.136, 4.434, 11.869], [-3.959, 4.175, 12.078], [-9.888, 2.779, 12.08], [-14.014, 2.748, 12.094], [-6.516, 3.202, 13.893], [-1.468, 3.218, 13.941], [-9.312, 0.244, 14.137], [-14.651, 0.307, 14.16], [-3.985, 0.322, 14.238], [-12.033, 2.942, 14.252], [-14.718, 3.058, 14.566], [-9.294, 2.967, 14.542], [-6.621, 0.4, 14.616], [-1.343, 0.395, 14.626], [-11.991, 0.244, 14.59], [-4.02, 3.05, 14.841], [-7.942, 4.469, 16.155], [-0.021, 1.74, 16.322], [-2.637, 4.559, 16.331], [-13.336, 4.489, 16.291], [-10.671, 1.615, 16.436], [-5.345, 1.689, 16.52], [0.007, 4.554, 16.809], [-8.0, 1.667, 16.823], [-10.632, 4.453, 16.756], [-5.325, 4.523, 16.874], [-2.655, 1.708, 16.937], [-13.366, 1.66, 16.854], [-1.352, 0.25, 18.829], [-14.625, 3.153, 18.778], [-6.713, 0.208, 18.81], [-3.948, 3.159, 18.867], [-12.027, 0.19, 18.76], [-9.28, 3.113, 18.761], [-14.709, 0.298, 18.828], [-11.946, 3.04, 18.795], [-4.032, 0.311, 18.884], [-1.284, 3.092, 18.848], [-9.36, 0.261, 18.796], [-6.617, 3.048, 18.82], [0.011, 4.502, 20.794], [-13.323, 1.677, 20.755], [-5.335, 4.501, 20.812], [-2.647, 1.687, 20.834], [-10.658, 4.489, 20.748], [-7.991, 1.67, 20.771], [0.02, 1.673, 21.176], [-13.325, 4.506, 21.131], [-5.32, 1.667, 21.187], [-2.662, 4.511, 21.18], [-10.655, 1.662, 21.134], [-7.996, 4.499, 21.169], [-14.649, 0.25, 22.985], [-11.996, 3.098, 22.966], [-3.984, 0.239, 23.028], [-1.322, 3.098, 23.024], [-9.32, 0.246, 22.981], [-6.661, 3.089, 23.004], [-1.308, 0.271, 23.385], [-14.663, 3.072, 23.354], [-6.653, 0.264, 23.375], [-3.99, 3.068, 23.394], [-11.985, 0.27, 23.322], [-9.327, 3.075, 23.344], [-2.641, 4.493, 25.335], [0.027, 1.661, 25.35], [-7.993, 4.508, 25.317], [-5.32, 1.662, 25.346], [-13.309, 4.492, 25.292], [-10.669, 1.691, 25.306], [-2.639, 1.661, 25.377], [0.031, 4.494, 25.356], [-7.996, 1.679, 25.349], [-5.32, 4.501, 25.356], [-13.325, 1.66, 25.308], [-10.651, 4.521, 25.306], [-1.301, 5.891, 27.318], [-14.632, 3.081, 27.28], [-6.672, 5.914, 27.301], [-3.976, 3.077, 27.298], [-11.991, 5.921, 27.249], [-9.335, 3.113, 27.273], [-3.988, 0.25, 27.753], [-1.289, 3.056, 27.802], [-9.343, 0.283, 27.833], [-6.667, 3.085, 27.772], [-14.637, 0.245, 27.83], [-11.983, 3.096, 27.824], [-2.63, 1.639, 29.539], [0.042, 4.475, 29.554], [-8.014, 1.692, 29.513], [-5.332, 4.479, 29.477], [-13.293, 1.686, 29.484], [-10.673, 4.528, 29.496], [-2.658, 4.462, 29.984], [0.075, 1.643, 30.042], [-8.011, 4.507, 30.034], [-5.339, 1.636, 29.982], [-13.301, 4.53, 30.107], [-10.67, 1.704, 30.121], [-4.03, 0.17, 31.908], [-1.278, 3.045, 31.95], [-9.35, 0.254, 32.09], [-6.688, 3.04, 31.997], [-14.622, 0.276, 32.085], [-11.986, 3.142, 32.127], [-1.299, 0.245, 31.986], [-14.595, 3.073, 32.056], [-6.718, 0.188, 31.997], [-3.999, 2.959, 31.933], [-12.005, 0.343, 32.129], [-9.324, 3.164, 32.065]]}}], "notes_on_the_results": {"notes": ["in cells 1, 2 and 3 the two interfaces together are rich in the semiconductor's anions, as the search could choose among a face's endings and add atoms; a real contact with fewer to draw on could have another barrier", "the search could add or remove atoms at the chemical potentials given, as if from a reservoir, and the interface energy includes what that gained; had the two crystals been their only source, with pure elements left over, the same cells would give 1.62 J/m², or less if those elements reacted in turn"]}, "run_times": ["structure search with the learned potential PET-MAD, 3 runs (167 to 229 atoms): 759 to 1,753 s each on 16 vCPUs (AMD EPYC, Intel Xeon).", "r²SCAN relaxation in our DFT code, 2 runs (198 to 229 atoms): 258 to 321 s each on 60 vCPUs (AMD EPYC, Intel Xeon).", "r²SCAN single point in our DFT code (198 atoms): 392 s on 60 vCPUs (AMD EPYC).", "r²SCAN relaxation in our DFT code (167 atoms): 613 s on 16 vCPUs (Intel Xeon).", "r²SCAN single point in our DFT code, 2 runs (167 to 229 atoms): 160 to 320 s each on 60 vCPUs (AMD EPYC)."]}